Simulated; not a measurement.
{"formula": "YZrBi", "space_group": "P4/nmm", "property": "a calculation that gave no result", "of": {"calculation": "magnetocrystalline anisotropy", "settings": {"functional": "r2SCAN", "self-consistent": false}}, "method": {"name": "magnetocrystalline anisotropy, for the crystal as relaxed in r²SCAN+rVV10", "program": "dft"}, "notes": ["The remaining notes are on the crystal's structure and ground state.", "r²SCAN+rVV10 can give a metal moments that are too large, or that the real one lacks, and can choose the wrong order."], "caution": "The crystal's structure or ground state is in some doubt; see the notes after the results.", "structure": {"origin_choice": 2, "cell": {"a": 4.341, "c": 8.4}, "sites": [["Y", "2c", 0.25, 0.25, 0.353], ["Zr", "2a", 0.75, 0.25, 0], ["Bi", "2c", 0.25, 0.25, 0.7356]], "relaxed_in": "r²SCAN+rVV10", "starting_structure": "a calculated one from the Alexandria database"}, "ground_state": {"method": "r²SCAN+rVV10", "program": "dft", "energy_above_hull_meV_per_atom": 39, "magnetic_order": "ferromagnetic", "kind_of_order_is_decided_in_this_method": false}, "notes_on_the_results": {"notes": ["The anisotropy is not settled, since the spins' response to spin–orbit coupling could not be solved.", "The remaining notes are on the crystal's structure and ground state.", "The magnetic order is undecided, since a rougher run with opposed spins, which are slight within the atomic spheres, ended near or below parallel spins and wasn't followed up."]}, "run_times": {"this_calculation": ["r²SCAN single point with force-theorem magnetic anisotropy, stopped by an error (6 atoms, 216 k-points, spin-polarised): 19 s on 16 vCPUs (AMD EPYC)."]}}